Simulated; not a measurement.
{"formula": "PrPdIn", "space_group": "P-62m", "property": "orbital make-up of the electronic states", "method": {"name": "r²SCAN, with Löwdin's projections of the states", "program": "our DFT code", "known_error": "In our tests on 61 crystals, our DFT code and VASP agreed within 0.05 eV on a centre and 1 point on a share nine times in ten, but another choice of orbitals often changes a share by 10 to 60% of itself, and typically moves a centre by 0.1 eV, or by 0.3 for an early metal's d and 0.7 for a metal's p."}, "notes": ["Our DFT code projects the states on free atoms' orbitals, made orthogonal by Löwdin's method, and our own script averages over energy, so counts and shares are approximate.", "A shell's centre is the mean energy of the middle 80% of its filled states, over all its element's atoms, and its marks are the means around their 10% and 90% points. Its count includes its share of the bonds, so a formally empty shell has one too.", "Energies are from the Fermi level, and states are counted down to −12 eV, or −17 for Pr 5d, In 5s and In 5p. A shell may have gaps between its marks, so its centre is a mean and needn't be a level. Weight in a distant band can pull a mark far out, and the centre too.", "Densities of states are of both spins, and are converged to about 5%, except beside narrow peaks and in dips. Those at the Fermi level are averaged over about 0.1 eV, so beside a steep edge they take in its tail.", "The rest of the states lies in shells that aren't named, such as most elements' outer s, or in no orbital, as between the atoms. Most metals' empty p shells aren't projected on, so their neighbours' counts and shares take in part of that weight.", "The d shell of Pr is wide enough to take in part of the neighbours' states, so its weight in the filled states and at the Fermi level can be too high.", "These states are calculated without spin–orbit coupling, which would split In 5p.", "The remaining notes are on the crystal's structure and ground state.", "Pr is calculated as trivalent, with its 4f electrons held in the core, so their moment and levels are left out. Its PAW file is pslibrary's, regenerated with an added f projector that was set by agreement with VASP."], "caution": "The crystal's structure or ground state is in some doubt; see the notes after the results.", "values": {"filled_shells": {"Pr 5d": {"electrons_per_atom": 2.1, "centre_eV": -2.14, "lower_mark_eV": -5.1, "upper_mark_eV": -0.2}, "Pd 4d": {"electrons_per_atom": 9.3, "centre_eV": -3.22, "lower_mark_eV": -3.9, "upper_mark_eV": -2.4}, "In 5s": {"electrons_per_atom": 1.2, "centre_eV": -5.62, "lower_mark_eV": -7.4, "upper_mark_eV": -1.8}, "In 5p": {"electrons_per_atom": 2.1, "centre_eV": -2.14, "lower_mark_eV": -4.9, "upper_mark_eV": -0.3}}, "states_at_the_fermi_level_per_eV_per_atom": 0.9, "mean_states_per_eV_per_atom_in_ranges_from_the_fermi_level": {"−1.5 to 0 eV": 0.52, "−0.3 to 0 eV": 0.72, "0 to 0.3 eV": 0.61, "0 to 1.5 eV": 0.53}, "shares_at_the_fermi_level_percent": {"Pr 5d": 44, "In 5p": 37, "Pd 4d": 9, "In 5s": 2, "the rest": 7}, "states_at_the_fermi_level_per_eV_per_atom_of_its_element": {"Pr 5d": 1.19, "Pd 4d": 0.25, "In 5s": 0.049, "In 5p": 1.01}}, "structure": {"cell": {"a": 7.754, "c": 4.077}, "sites": [["Pr", "3f", 0.4136, 0, 0], ["Pd", "1a", 0, 0, 0], ["Pd", "2d", "1/3", "2/3", 0.5], ["In", "3g", 0.7516, 0, 0.5]], "relaxed_in": "r²SCAN", "starting_structure": "a calculated one from the Materials Project"}, "ground_state": {"method": "r²SCAN", "program": "our DFT code", "energy_above_hull_meV_per_atom": 0, "magnetic_order_without_4f_moments": "none"}, "notes_on_the_results": {"notes": ["Within 1.5 eV of the Fermi level the density of states, per eV and atom and averaged over about 0.1 eV, is highest (0.90) at the Fermi level. It stays above half of that from −1.13 to +0.72 eV. Within 1.5 eV of the Fermi level it is lowest (0.19) at −1.40 eV.", "The remaining notes are on the crystal's structure and ground state.", "Learned potentials relaxed some other structures of this formula and put them higher, and DFT didn't calculate them, so one may still be lower."]}, "run_times": {"this_property": ["Our DFT code, r²SCAN single point with density of states (9 atoms, 324 k-points, 1,600-point k-mesh for the density of states): 36 s on 16 vCPUs (AMD EPYC)."]}}